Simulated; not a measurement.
{"material": "amorphous Y₆₃Sc₂₁Zr₉Hf₇ oxynitride with 25% N", "nominal_atomic_percent": {"Hf": 2.91, "N": 14.6, "O": 43.81, "Sc": 8.73, "Y": 26.2, "Zr": 3.74}, "how_its_cells_were_made": "The learned potential PET-MAD-S 1.6 cooled 6 melts of about 100 atoms (starting temperature 3900 to 4200 K) at 86 to 270 K/ps, with its pressure corrected to DFT's, to 45% of their starting temperature, and then to 300 K in a few ps. VASP, in r²SCAN+rVV10 without spin, then relaxed each glass's atoms and volume at 0 K. Springs kept the hot anions from pairing. So fast a quench leaves more disorder than a real glass has, and the composition may really crystallise or unmix.", "cell": "Number 4 of 6. One cell's values scatter about the glass's.", "atoms_in_the_cell": {"Hf": 3, "N": 15, "O": 44, "Sc": 8, "Y": 27, "Zr": 4}, "structure": {"method": "A learned potential's quench, last relaxed in r²SCAN+rVV10 by our DFT code.", "cubic_cell_side_angstrom": 11.31, "positions_angstrom": {"Hf": [[8.85, 9.23, 2.05], [7.31, 5.69, 5.88], [3.02, 9.87, 7.23]], "N": [[8.72, 5.54, 4.48], [4.87, 9.14, 6.21], [5.03, 6.86, 0.15], [7.88, 9.57, 3.87], [0.03, 5.61, 9.28], [10.62, 0.61, 8.86], [3.91, 0.4, 7.46], [11.18, 6.82, 6.43], [8.26, 2.35, 6.33], [2.4, 10.67, 5.34], [4.59, 9.74, 0.5], [8.93, 3.29, 9.75], [11.31, 3.48, 7.16], [8.68, 4.3, 1.59], [10.44, 3.34, 3.58]], "O": [[5.47, 6.55, 5.51], [8.33, 1.29, 3.36], [4.99, 9.56, 3.42], [8.78, 7.19, 1.89], [11.24, 8.08, 3.54], [1.91, 2.38, 8.72], [2.5, 7.42, 0.8], [7.92, 6.4, 10.35], [3.37, 8.48, 8.71], [10.32, 10.67, 2.46], [2.51, 7.94, 6.15], [1.31, 10.48, 0.29], [6.66, 1.6, 1.08], [7.55, 10.3, 1.06], [2.61, 2.25, 5.64], [10.22, 8.99, 0.34], [8.23, 10.75, 7.32], [0.86, 5.2, 3.1], [6.17, 4.08, 5.18], [5.97, 0.68, 5.35], [4.64, 3.61, 8.06], [10.83, 1.04, 5.26], [2.23, 9.63, 2.8], [6.34, 9.5, 9.33], [5.65, 6.75, 8.55], [3.16, 4.03, 11.02], [5.88, 7.09, 2.87], [3.23, 7.15, 3.46], [6.37, 1.18, 8.84], [9.71, 8.19, 8.93], [1.08, 1.23, 2.81], [1.11, 9.88, 7.86], [10.06, 1.71, 0.63], [8.19, 5.48, 7.67], [6.18, 4.1, 10.83], [10.28, 9.82, 5.63], [2.97, 5.91, 8.11], [3.23, 4.0, 2.48], [7.7, 7.72, 6.23], [5.99, 4.28, 2.46], [11.27, 6.25, 1.05], [2.71, 4.88, 5.19], [4.18, 1.17, 11.24], [4.28, 1.08, 3.06]], "Sc": [[10.33, 5.37, 7.52], [3.37, 8.98, 4.46], [8.24, 2.78, 0.35], [4.34, 7.21, 7.05], [6.26, 8.38, 4.56], [10.11, 2.91, 5.61], [4.78, 8.43, 10.14], [7.55, 4.67, 9.44]], "Y": [[6.06, 2.52, 6.64], [0.82, 8.53, 1.48], [2.99, 11.22, 1.4], [4.44, 5.28, 9.8], [1.65, 3.24, 3.8], [6.04, 10.66, 7.41], [6.1, 11.2, 10.94], [4.58, 5.31, 3.86], [3.96, 1.86, 9.21], [11.27, 3.31, 9.52], [8.61, 1.51, 8.38], [9.62, 7.81, 5.05], [9.98, 6.89, 10.74], [6.93, 5.97, 1.19], [2.01, 5.37, 1.13], [0.99, 1.05, 7.23], [7.59, 7.77, 8.51], [6.4, 11.3, 2.86], [4.76, 3.0, 1.15], [0.52, 10.48, 4.14], [7.71, 3.45, 3.57], [2.42, 4.04, 7.16], [10.73, 11.07, 11.04], [10.26, 9.89, 7.8], [1.29, 7.37, 8.18], [8.66, 0.04, 5.22], [1.38, 6.6, 4.72]], "Zr": [[10.35, 1.56, 2.62], [10.07, 5.37, 2.62], [4.34, 8.03, 1.72], [3.81, 0.76, 5.1]]}}, "density": {"method": "The volume that VASP's r²SCAN+rVV10 gave after the learned potential's quench.", "known_error": "It was 4% from the measured density (root mean square) in 45 oxide glasses and dense films.", "g_per_cm3": 5.25}, "thermal_conductivity": {"method": "Calculated by the harmonic theory of Allen and Feldman, in r²SCAN+rVV10 without spin, by our plane-wave PAW DFT code. That relaxed the cell's atoms again at its volume, to 0.003 eV/Å, and found its force constants by perturbation theory, at 500 eV and Γ. They were interpolated to 4×4×4 wavevectors, with the long-ranged forces of the Born charges. A mode's diffusivity sums its couplings to the others by the heat flux, and we gave that sum's delta function a Gaussian's standard deviation of 1 meV, which is four spacings of the lower half of the modes. The modes have Bose–Einstein statistics, and the structure is frozen at every temperature. Anharmonicity, the long free paths of sound waves, any electrons' heat and a film's interfaces are left out.", "known_error": "It usually reads low, and it failed its check on films. For about 55 bulk oxide glasses at room temperature, it gave a median 0.8 of the measured value, and 0.65 to 1.1 for eight in ten. About a quarter of those were measured as diffusivities, which we multiplied by our own heat capacities. For 19 oxide and nitride films the median was 0.8 too, but that range was 0.5 to 1.6, and it predicted the changes between one laboratory's films no better than assuming none. In–Zn and In–Ga–Zn oxides read 0.45 to 0.75, and no oxide of Hf or Zr could be checked. Other temperatures are nearly unchecked, and the cold values can be much lower still, as Si₃N₄'s was at 100 K.", "at_300_k_w_per_m_k": 0.931, "along_x_y_and_z_at_300_k_w_per_m_k": [0.956, 0.915, 0.922], "by_temperature_w_per_m_k": {"100 K": 0.494, "150 K": 0.674, "200 K": 0.795, "250 K": 0.876, "300 K": 0.931, "400 K": 0.996, "500 K": 1.03, "600 K": 1.05}}, "dielectric_response": {"method": "Perturbation theory in r²SCAN+rVV10 by our DFT code, on a shifted 2×2×2 mesh, with the ions' part from the harmonic modes at Γ. One soft mode can dominate that part in a cell.", "known_error": "These weren't themselves checked against measurements. In 356 oxide cells both constants were a median 2% above those of a method in VASP, whose static constant erred by about 25% against measured oxides. That one was 1.6 to 1.8 times too high for five of nine films with much La or Zr, and only 0.4 to 0.6 of the four highest measured constants, those of Nb₂O₅, SrTa₂O₆, LaLuO₃ and a bismuth borate.", "electronic_dielectric_constant": 4.81, "static_dielectric_constant": 22.1, "mean_born_charges_e": {"Hf": 4.39, "N": -3.06, "O": -2.55, "Sc": 3.33, "Y": 3.72, "Zr": 4.52}}, "notes_on_the_results": {"remarks": ["2 of the 6 melts showed Bragg peaks at first, and ended amorphous only when cooled again, faster."]}, "run_times": ["r²SCAN+rVV10 relaxation, perturbation theory with a field and Allen–Feldman sums in our DFT code (101 atoms): 611 s on 16 vCPUs (AMD EPYC)."]}